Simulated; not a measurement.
{"formula": "Gd4Au2O9", "space_group": "Pbcn", "property": "Bader charges", "method": {"name": "r²SCAN, with Bader's analysis of the density", "program": "our DFT code", "known_error": "In our tests on over 100 crystals, our DFT code's and VASP's mean charges of an element differed by 0.01 e in the median, and by about 0.3 e at most, in perchlorates, where our DFT code's match a calculation with all the electrons."}, "notes": ["Sites are numbered by element in the order of the structure's list, and are given only where an element's atoms differ by 0.05 e or more.", "A Bader charge is not an oxidation state: in a salt it's usually smaller, and in an alloy it also counts how the atoms share the space.", "Our own script averages the atoms' charges, and gives any maximum of the density on a bond between two like atoms of a non-metal or metalloid to those atoms.", "The values leave out spin–orbit coupling.", "The remaining notes are on the crystal's structure and ground state.", "The measured crystal that matches it was made under high pressure, and may be only metastable at normal pressure.", "The gap in r²SCAN is typically 20 to 30% too narrow, by our tests.", "r²SCAN can choose the wrong magnetic order, or give one to a crystal that really has none."], "values": {"mean_charges_e": {"Gd": 2.18, "Au": 1.04, "O": -1.2}, "charges_of_unlike_sites_e": {"O1": -1.36, "O2": -1.19, "O3": -1.18, "O4": -1.2, "O5": -1.15}, "mean_basin_volumes_Å3": {"Gd": 14.6, "Au": 15.6, "O": 13.0}}, "structure": {"cell": {"a": 11.771, "b": 5.966, "c": 11.775}, "sites": [["Gd", "8d", 0.011, 0.2411, 0.0904], ["Gd", "8d", 0.1589, 0.1974, 0.764], ["Au", "8d", 0.2283, 0.4192, 0.5107], ["O", "4c", 0, 0.0228, 0.25], ["O", "8d", 0.0758, 0.3873, 0.5886], ["O", "8d", 0.1143, 0.0631, 0.9458], ["O", "8d", 0.1629, 0.4385, 0.3507], ["O", "8d", 0.1972, 0.1268, 0.1594]], "relaxed_in": "r²SCAN", "starting_structure": "a measured one from the Crystallography Open Database"}, "ground_state": {"method": "r²SCAN", "program": "our DFT code", "energy_above_hull_meV_per_atom": 1, "magnetic_order": "antiferromagnetic"}, "run_times": {"this_property": ["Our DFT code, r²SCAN single point with Bader charges (60 atoms, 60 k-points, spin-polarised): 8.3 min on 16 vCPUs (Intel Xeon)."]}}